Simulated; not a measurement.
{"formula": "KCeIn2Br6", "space_group": "R3", "property": "refractive index and optical absorption", "method": {"name": "r²SCAN+U by independent particles, moved to HSE06's gap, without excitons, local fields, phonons or spin–orbit coupling", "program": "dft", "known_error": "We have no test on magnets, and in our tests on 54 other crystals with direct gaps over 1.2 eV, it missed the refractive index measured below the gap by 3% on average."}, "notes": ["In a magnet one shift for all transitions is crude, and those within an ion's own shell, which colour many such crystals, are missing. r²SCAN+U misplaces the f levels of Ce, so the transitions from or to them are unreliable.", "Spin–orbit coupling, which is left out, splits a partly filled f shell, and may change the gap and this spectrum markedly.", "The onsets share the error of HSE06's gap. We have no test on such magnets, and in our tests on 44 magnetic insulators of 3d metals HSE06 missed the measured gap by 0.7 eV on average.", "Coordinates of k are in the reciprocal axes of the conventional cell.", "The remaining notes are on the crystal's structure and ground state.", "In our tests on UO₂, CeO₂ and CeF₃, the gap in r²SCAN+U was about 1 to 3 eV too narrow (against the measured gaps in Chen and Kaltsoyannis, J. Phys. Chem. C 126, 11426, 2022; Lukens et al., Chemical Science, 2023; and Itoh et al., Journal of Luminescence, 2009).", "r²SCAN+U can choose the wrong magnetic order, or give one to a crystal that really has none."], "caution": "The crystal's structure or ground state is in some doubt; see the notes after the results.", "structure": {"cell": {"a": 8.241, "c": 20.259}, "sites": [["K", "3a", 0, 0, 0], ["Ce", "3a", 0, 0, 0.4897], ["In", "3a", 0, 0, 0.2809], ["In", "3a", 0, 0, 0.789], ["Br", "9b", 0.0011, 0.3975, 0.2283], ["Br", "9b", 0.0671, 0.6786, 0.0622]], "relaxed_in": "r²SCAN+U (U = 1 eV on Ce)", "starting_structure": "a calculated one from the Alexandria database"}, "values": {"refractive_index_at_long_wavelengths": 1.79, "electronic_permittivity": 3.21, "refractive_index_at_589_nm": 1.83, "refractive_index_at_589_nm_by_polarisation": {"across c": 1.84, "along c": 1.82}, "birefringence_at_long_wavelengths": 0.017, "birefringence_at_589_nm": 0.02, "abbe_number": 27, "onset_of_direct_absorption_at_1_per_μm_eV": 4.37, "onset_above_band_gap_eV": 0.44, "onset_of_direct_absorption_at_10_per_μm_eV": 5.67, "direct_absorption_at_589_nm_per_μm": 0, "efficiency_of_an_ideal_solar_cell_0.5_μm_thick_by_direct_absorption_percent": 0.0}, "ground_state": {"method": "r²SCAN+U", "program": "dft", "energy_above_hull_meV_per_atom": 43, "magnetic_order": "ferromagnetic", "kind_of_order_is_decided_in_this_method": false}, "notes_on_the_results": {"notes": ["Every transition is moved up by 1.83 eV, which makes the least direct gap 3.97 eV, as in HSE06. The band gap in HSE06 is 3.93 eV, and without a phonon or the flip of a spin nothing is absorbed between the two.", "The transition across r²SCAN+U's least direct gap, at the zone-boundary point k = (0.5, 0, 0.5), is forbidden or nearly so: its Kane energy 2|p|²/m is under 0.01 eV. The first transition at that point whose mean Kane energy is 1 eV or more lies 1.97 eV higher.", "Direct absorption that is under 1 per μm, but can still matter in a thick piece, begins at the least direct gap of 3.97 eV.", "Some polarisation reaches 1 per μm at 4.36 eV, and at 4.58 eV all of them do, a spread of 0.22 eV. By axis, it is first reached at 4.36 eV across c and 4.57 eV along c. In between, the strongest absorption falls back to 0.26 per μm, at 4.52 eV.", "Up to 11 eV, the mean ε₂, smoothed by 0.1 eV, has peaks of 4.9 at 6.2 eV, 6.5 at 7.3 eV and 4.1 at 9.5 eV.", "The remaining notes are on the crystal's structure and ground state.", "The magnetic order is undecided, since the lowest states are too close to rank with confidence. The spins lie 8.2 Å or more apart and hardly couple, so they would be paramagnetic at all but the lowest temperatures."]}, "run_times": {"this_property": ["HSE06 single point with band energies (10 atoms, 16 k-points, bands at 3 k-points, spin-polarised): 1.8 min on 16 vCPUs (AMD EPYC).", "r²SCAN+U single point with independent-particle optics, 2 runs (10 atoms, 128 k-points, spin-polarised): 62 s (1 k-point for the optics, 34 empty bands) and 6.5 min (79 empty bands, k·p interpolation between the k-points) on 16 vCPUs (Intel Xeon).", "Together these used 2.5 vCPU-hours."]}}